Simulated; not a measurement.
{"formula": "Cr2MnAl", "space_group": "Immm", "property": "altermagnetism and spin splitting", "method": {"name": "r²SCAN", "program": "dft", "known_error": "Its classing of a given order agreed with a second analysis for all 137 antiferromagnets in our tests, so it is as sure as the calculated order and structure."}, "notes": ["In the calculated order, spins are opposed in all of the Cr–Mn pairs at 2.58 Å and in all of the Cr–Cr pairs at 2.62 Å. The real crystal's pattern can be another.", "The remaining notes are on the crystal's structure and ground state.", "r²SCAN puts the magnetic metals Cr, Fe and Co too low in energy beside many of their compounds, so one that has been made can seem unstable, most of all where that element is among its competing phases.", "r²SCAN can give a metal moments that are too large, or that the real one lacks, and can choose the wrong order.", "r²SCAN's large moments on Cr made several metals' volumes over 5% too large in our tests."], "values": {"is_altermagnet": false, "largest_spin_moment_within_a_sphere_μB": 3.4}, "structure": {"cell": {"a": 3.041, "b": 4.25, "c": 8.615}, "sites": [["Cr", "4i", 0, 0, 0.2419], ["Mn", "2b", 0, 0.5, 0.5], ["Al", "2d", 0.5, 0, 0.5]], "relaxed_in": "r²SCAN", "starting_structure": "a calculated one from the Alexandria database"}, "ground_state": {"method": "r²SCAN", "program": "dft", "energy_above_hull_meV_per_atom": 45, "magnetic_order": "antiferromagnetic"}, "notes_on_the_results": {"notes": ["It isn't an altermagnet, since a translation takes one spin's atoms to the other's, which makes the two spins' bands the same at every k-point. None of the orders that were searched is one."]}}